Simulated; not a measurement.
{"formula": "C6H6N2O8U", "space_group": "Pc", "property": "refractive index and optical absorption", "method": {"name": "r²SCAN+rVV10 by independent particles, moved to HSE06's gap, without excitons, local fields, phonons or spin–orbit coupling", "program": "dft", "known_error": "In our tests on 54 crystals with direct gaps over 1.2 eV, it missed the refractive index measured below the gap by 3% on average, while Abbe numbers were about a quarter too high, and absorption near the edge was often only half the measured."}, "notes": ["The onsets share the error of HSE06's gap.", "Coordinates of k are in the reciprocal axes of the conventional cell.", "The remaining notes are on the crystal's structure and ground state.", "Where empty 5f levels set the gap, that in r²SCAN+rVV10 can be far narrower than a hybrid functional's, and we haven't tested it against measurement.", "With spin–orbit coupling a gap in r²SCAN+rVV10 is usually too narrow, so it needn't be nearer the real one than the gap without."], "caution": "Some of these results are doubtful; see the notes after them.", "values": {"refractive_index_at_long_wavelengths": 1.77, "electronic_permittivity": 3.13, "refractive_index_at_589_nm": 1.81, "refractive_index_at_589_nm_by_polarisation": {"at 40° from a": 1.74, "along b": 1.82, "at 31° from c": 1.86}, "birefringence_at_long_wavelengths": 0.101, "birefringence_at_589_nm": 0.113, "abbe_number": 29, "onset_of_direct_absorption_at_1_per_μm_eV": 4.06, "onset_above_band_gap_eV": 0.03, "onset_of_direct_absorption_at_10_per_μm_eV": 4.65, "direct_absorption_at_589_nm_per_μm": 0, "efficiency_of_an_ideal_solar_cell_0.5_μm_thick_by_direct_absorption_percent": 0.0}, "structure": {"cell": {"a": 5.319, "b": 6.225, "c": 14.466, "beta": 99.02}, "sites": [["U", "2a", -0.0072, 0.1988, -0.0005], ["C", "2a", 0.0677, 0.3045, 0.7827], ["C", "2a", 0.2048, 0.0953, 0.7915], ["C", "2a", 0.3156, 0.2068, 0.3775], ["C", "2a", 0.3531, 0.03, 0.7255], ["C", "2a", 0.3682, 0.1529, 0.6362], ["C", "2a", 0.4705, 0.2688, 0.3129], ["O", "2a", 0.0914, 0.4183, 0.7144], ["O", "2a", 0.1843, 0.1156, 0.5686], ["O", "2a", 0.2867, 0.3362, 0.0294], ["O", "2a", 0.5549, 0.2661, 0.6334], ["O", "2a", 0.7014, 0.0598, 0.9692], ["O", "2a", 0.8161, 0.4405, 0.5113], ["O", "2a", 0.8933, 0.231, 0.1522], ["O", "2a", 0.9436, 0.351, 0.8484], ["N", "2a", 0.1886, 0.0219, 0.3678], ["N", "2a", 0.4916, 0.1491, 0.2383], ["H", "2a", 0.3037, 0.3021, 0.4392], ["H", "2a", 0.5853, 0.4136, 0.3231], ["H", "2a", 0.6852, 0.4015, 0.55], ["H", "2a", 0.7295, 0.1981, 0.1754], ["H", "2a", 0.9512, 0.3361, 0.531], ["H", "2a", 0.9616, 0.3675, 0.1844]], "relaxed_in": "r²SCAN+rVV10", "starting_structure": "a measured one from the Crystallography Open Database"}, "ground_state": {"method": "r²SCAN+rVV10", "program": "dft", "energy_above_hull_meV_per_atom": 168, "magnetic_order": "none"}, "notes_on_the_results": {"notes": ["Every transition is moved up by 1.68 eV, which makes the least direct gap 4.04 eV, as in HSE06. That is also its band gap.", "The transition across r²SCAN+rVV10's least direct gap, at the zone-boundary point k = (0, 0.5, 0), is forbidden or nearly so: its Kane energy 2|p|²/m is under 0.01 eV. The first transition at that point whose mean Kane energy is 1 eV or more lies 2.70 eV higher.", "The polarisations' onsets lie close together: their spread, from where one reaches 1 per μm to where all do, is 0.02 eV.", "Up to 11 eV, the mean ε₂, smoothed, has 6 peaks, of which the lowest in energy and the most prominent are 2.3 at 5.4 eV, 2.8 at 5.9 eV, 2.8 at 8.6 eV and 3.2 at 9.2 eV.", "Local fields would lower the index and the absorption most for light polarised perpendicular to its chains. With an empty 5f shell, the real absorption can begin far under HSE06's gap. UO₃'s begins about 1 eV under it (Wei et al., Chem. Sci. 16, 6744, 2025), and uranyl salts absorb from 2.5 eV (Skrodzki et al., Sci. Rep. 8, 11629, 2018), though our HSE06 gives UO₂F₂ a gap of 5.0 eV. If p, d or f levels of uranium form a band edge, spin–orbit coupling mixes them, which can brighten a weak or forbidden transition, though not one that parity forbids. r²SCAN+rVV10 misplaces the f levels of uranium, so the transitions from or to them are unreliable.", "Spin–orbit coupling, which is left out, narrows the least direct gap by 0.18 eV, and may move the onsets by as much.", "A uranyl group also absorbs light from about 2.5 eV (Skrodzki et al., 2018, Sci. Rep. 8, 11629), by an excitation within the group, which a band gap leaves out."]}, "run_times": {"this_property": ["HSE06 single point with band energies (46 atoms, 24 k-points, bands at 1 k-point): 6.6 min on 16 vCPUs (Intel Xeon).", "r²SCAN+rVV10 single point with independent-particle optics, 2 runs (46 atoms, 40 k-points): 55 s (1 k-point for the optics, 85 empty bands) and 5.5 min (138 empty bands) on 16 vCPUs (Intel Xeon).", "Together these used 3.5 vCPU-hours."]}}